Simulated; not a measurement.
{"formula": "YCoRh2B", "space_group": "P4/mmm", "property": "plasma frequency and Fermi velocity", "method": {"name": "r²SCAN", "program": "The DFT code and BoltzTraP2 26.3.1", "known_error": "In our tests on 28 metals, its plasma frequencies missed the measured ones by 13% in the median and were mostly too high, most of all in the magnets Fe and FeSn, at 1.7 and 2.6 times the measured."}, "notes": ["BoltzTraP2 interpolated the bands from 270 irreducible k-points. The sums over the Fermi surface are at 300 K, without spin–orbit coupling. The plasma frequency is Drude's, unscreened. All electrons are taken to have one mean free path λ, which isn't calculated. Correlations that make electrons heavier are left out.", "These are the figures of the magnetic order that is given, and can change much with that order.", "The remaining notes are on the crystal's structure and ground state.", "r²SCAN puts the magnetic metals Cr, Fe and Co too low in energy beside many of their compounds, so one that has been made can seem unstable, most of all where that element is among its competing phases.", "r²SCAN can give a metal moments that are too large, or that the real one lacks, and can choose the wrong order."], "values": {"plasma_frequency_eV": 2.96, "rms_fermi_velocity_1e5_m_per_s": 3.83, "resistivity_times_mean_free_path_1e-16_ohm_m2": 24.1, "lowest_plasma_frequency_eV": 2.7, "highest_plasma_frequency_eV": 3.41, "resistivity_times_mean_free_path_along_best_axis_1e-16_ohm_m2": 15.9, "resistivity_times_mean_free_path_along_worst_axis_1e-16_ohm_m2": 32.3, "spin_polarisation_of_current_percent": -48}, "structure": {"cell": {"a": 4.178, "c": 3.994}, "sites": [["Y", "1a", 0, 0, 0], ["Co", "1c", 0.5, 0.5, 0], ["Rh", "2e", 0, 0.5, 0.5], ["B", "1d", 0.5, 0.5, 0.5]], "relaxed_in": "r²SCAN", "starting_structure": "a calculated one from the Alexandria database"}, "ground_state": {"method": "r²SCAN", "program": "dft", "energy_above_hull_meV_per_atom": 44, "magnetic_order": "ferromagnetic"}, "notes_on_the_results": {"notes": ["The plasma frequency is 2.70 eV in the ab plane and 3.41 along c, with a root mean square of 2.96.", "The resistivity times λ is 32.3 × 10⁻¹⁶ Ω m² in the ab plane and 15.9 along c, with a harmonic mean of 24.1.", "The mean plasma frequency is 1.50 eV for the majority spin and 2.55 eV for the minority spin, which add in squares. In these sums the two spins have 0.02 and 0.29 states per eV and atom, with root-mean-square velocities of 6.98 and 3.44 × 10⁵ m/s. With one relaxation time, the current's spin polarisation is 48%, in favour of the minority spin."]}, "run_times": {"this_property": ["r²SCAN single point with band energies (5 atoms, 1,296 k-points, bands at 112 k-points, spin-polarised): 21 s on 4 vCPUs (AMD EPYC).", "r²SCAN single point with band energies, 2 runs (5 atoms, 1,296 k-points, spin-polarised): 8 s (bands at 270 k-points) and 12 s (bands at 320 k-points) on 16 vCPUs.", "BoltzTraP2, band interpolation and Boltzmann transport, 2 runs (5 atoms, 7 bands): 12 s (112 irreducible k-points) and 14 s (270 irreducible k-points) on 4 vCPUs (AMD EPYC).", "Together these used 8.5 vCPU-minutes."]}}